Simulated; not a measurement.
{"formula": "YBiO2F2", "space_group": "P-4m2", "property": "vacancy", "of": {"defect": "F vacancy", "charge": 0}, "method": {"name": "r²SCAN supercell, relaxed in a fixed cell", "program": "dft", "known_error": "In 25 pure metals the vacancy's energy was 0.3 eV from the measured one on average and up to 1.1 eV off, and five vacancies other than O's in compounds with a gap were 0.2 to 1.1 eV too low; no alloy or metallic compound was checked, and of magnetic compounds only two oxides, whose O vacancies were 0.3 and 0.9 eV too high."}, "notes": ["It is in a supercell of 60 atoms that repeats every 10.3 Å.", "In the compound the chemical potential of F is at most its element's, and wherever it is lower, the vacancy costs less by as much.", "Only the neutral defect was calculated, though in a crystal with a gap a charged one may cost less.", "The values leave out spin–orbit coupling.", "The remaining notes are on the crystal's structure and ground state.", "With spin–orbit coupling a gap in r²SCAN is usually too narrow, so it needn't be nearer the real one than the gap without."], "values": {"formation_energy_with_its_atom_put_in_its_element_eV": 5.35, "the_same_with_no_atom_moved_eV": 5.83, "element_as": "F₂ molecules", "change_of_net_moment_muB": 1.0}, "structure": {"cell": {"a": 3.885, "c": 5.583}, "sites": [["Y", "1a", 0, 0, 0], ["Bi", "1c", 0.5, 0.5, 0.5], ["O", "2g", 0, 0.5, 0.2565], ["F", "2g", 0, 0.5, 0.7847]], "relaxed_in": "r²SCAN", "starting_structure": "a calculated one from the Materials Project"}, "ground_state": {"method": "r²SCAN", "program": "dft", "energy_above_hull_meV_per_atom": 100, "magnetic_order": "none"}, "notes_on_the_results": {"notes": ["Relaxing moves the nearest atoms: 2 Y by 0.07 Å outwards; 2 Bi by 0.23 Å inwards; 1 O by 0.35 Å inwards. The only distance that shortens by 0.4 Å or more, to under 3.6 Å, is Bi–Bi, from 3.89 to 3.48 Å.", "The crystal's gap in r²SCAN is 2.59 eV, and the vacancy leaves 1.0 electrons in it, about 1.0 eV above the valence band, and 1.0 empty states in it, about 2.0 eV above the valence band.", "A learned potential (PET-OMat) gave DFT its first guess, and found no other low minimum by pushing the atoms around this vacancy. From the undistorted crystal, DFT reached the same energy.", "The remaining notes are on the crystal's structure and ground state.", "Without spin–orbit coupling, a wide gap in r²SCAN of an oxide of Bi is typically within about 10% of the measured edge of absorption."]}, "run_times": {"this_property": ["The learned potential PET-OMat, relaxations of a supercell with a vacancy (59 atoms, 1 defect position): 29 s on 16 vCPUs (AMD EPYC).", "r²SCAN relaxation in a fixed cell, 5 runs (2×2×2 k-mesh): from 14 s (59 atoms, 7 steps) to 31 s (59 atoms, spin-polarised, 4 steps) on 16 vCPUs, summing to 2.0 min.", "r²SCAN single point, 6 runs (59 atoms, spin-polarised): from 12 s (2×2×2 k-mesh) to 34 s (3×3×3 k-mesh) on 16 vCPUs, summing to 2.0 min.", "r²SCAN single point, 2 runs (6 atoms): 4 s (80 k-points) and 4 s (270 k-points) on 4 vCPUs (AMD EPYC).", "Together these used 73 vCPU-minutes.", "Its runs, timed or not, include those on the perfect crystal, but not any shared ones behind its element's energy."]}}